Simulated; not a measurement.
{"formula": "Na3HoCl6", "space_group": "P2_1/c", "property": "band gap under pressure", "method": {"name": "r²SCAN+rVV10, from cells of slightly less and more volume with the shape and atoms relaxed, at 0 K", "program": "our DFT code", "known_error": "In our tests of r²SCAN on nine mostly stiff crystals without moments, the gap's dE/d ln V was on average 1.0 eV from the measured one and its dE/dP 7 meV per GPa, though a soft crystal's error per GPa can be many times that; none of those tests used our PAW files with 4f in the core."}, "notes": ["With 4f held in the core, the band edges are those of the other electrons, and the real crystal may have a 4f level between them.", "The remaining notes are on the crystal's structure and ground state.", "Ho is calculated as trivalent, with its 4f electrons held in the core, so their moment and levels are left out. Its PAW file is pslibrary's, regenerated with an added f projector that was set by agreement with VASP.", "The gap in r²SCAN+rVV10 is usually too narrow, but the 4f levels that are left out, above all Pr's and Tb's, can really lie inside a wide gap, and make the real one narrower still."], "caution": "Some of these results are doubtful; see the notes after them.", "structure": {"cell": {"a": 6.688, "b": 7.215, "c": 11.913, "beta": 122.94}, "sites": [["Na", "2a", 0, 0, 0], ["Na", "4e", 0.2079, 0.0884, 0.7422], ["Ho", "2d", 0.5, 0, 0.5], ["Cl", "4e", 0.1129, 0.1799, 0.4316], ["Cl", "4e", 0.2529, 0.8074, 0.921], ["Cl", "4e", 0.4052, 0.0614, 0.2583]], "relaxed_in": "r²SCAN+rVV10", "starting_structure": "a measured one from the Crystallography Open Database"}, "values": {"gap_slope_with_pressure_meV_per_GPa": -27.3, "gap_slope_with_log_volume_eV": 0.68, "least_direct_gap_slope_with_log_volume_eV": 0.75, "hydrostatic_bulk_modulus_GPa": 24.8}, "ground_state": {"method": "r²SCAN+rVV10", "program": "our DFT code", "energy_above_hull_meV_per_atom": 4, "band_gap_eV": 5.94, "magnetic_order_without_4f_moments": "none"}, "notes_on_the_results": {"notes": ["With 2% less and more volume (steps of 0.02 in ln V), and the shape and atoms relaxed, the pressure changes by +0.52 and −0.47 GPa, which is a bulk modulus of 24.8 GPa. Each 1% of volume changes a by 0.44%, b by 0.19% and c by 0.43%, and the angles too.", "The r²SCAN+rVV10 gap changes by −16 meV when squeezed and by +11 meV when stretched, so dE/d ln V is 0.68 eV and dE/dP is −27.3 meV per GPa.", "The least direct gap changes by −16 meV when squeezed and by +14 meV when stretched, so its dE/d ln V is 0.75 eV and its dE/dP is −30.5 meV per GPa.", "A slope of under 1 eV in the volume is within the method's error, so even its sign is unsure.", "The remaining notes are on the crystal's structure and ground state.", "Its volume ends 5% smaller than in the measured structure from which it began, which is beyond the usual error."]}, "run_times": {"this_property": ["Our DFT code, r²SCAN+rVV10 relaxation in a fixed cell, 9 runs (20 atoms, 90 k-points): from 16 s (1 step) to 33 s (4 steps) on 16 vCPUs (AMD EPYC), summing to 3.9 min.", "Our DFT code, r²SCAN+rVV10 single point with band energies, 3 runs (20 atoms, 24 k-points): from 10 s (bands at 28 k-points) to 14 s (bands at 38 k-points) on 16 vCPUs (AMD EPYC), summing to 36 s.", "Together these used 73 vCPU-minutes."]}}